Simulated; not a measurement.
{"formula": "C20H18N4O12S2", "space_group": "P-1", "property": "effective masses", "method": {"name": "r²SCAN+rVV10 without spin–orbit coupling or phonons, as the bare bands' conductivity masses, averaged over each edge's carriers at 300 K", "program": "The DFT code and BoltzTraP2 26.3.1"}, "notes": ["A carrier's mass is the harmonic mean over directions.", "The distance to the next band is the least at one k-point, among the states within 0.1 eV of the edge.", "A density-of-states mass gives the effective density of states at 300 K, and can lie under the conductivity mass where a band isn't parabolic.", "Values are capped at 50 mₑ. A heavier mass is only rough, and the interpolation's noise can make it far too light.", "Coordinates of k are in the reciprocal axes of the conventional cell.", "The remaining notes are on the crystal's structure and ground state.", "In a crystal of molecules, the gap in r²SCAN+rVV10 was typically 35 to 45% narrower than by G₀W₀ in our tests."], "values": {"electron_mass_mₑ": 4.4, "electron_masses_by_direction_mₑ": {"at 19° from [110]": 2.6, "at 7° from [1−10]": 3.4, "normal to the ab plane": "over 50"}, "electron_density_of_states_mass_mₑ": 4.3, "effective_density_of_conduction_states_at_300_K_per_cm3": 2.2e+20, "conduction_bottom_at": "zone-boundary point k = (0.5, 0.5, 0.5)", "distance_to_the_next_conduction_band_eV": 0.39, "hole_mass_mₑ": 7.9, "hole_masses_by_direction_mₑ": {"at 3° from a": 4.5, "at 4° from the normal to the ac plane": 6.5, "normal to the ab plane": "over 50"}, "hole_density_of_states_mass_mₑ": 5.4, "effective_density_of_valence_states_at_300_K_per_cm3": 3.2e+20, "valence_top_at": "zone-boundary point k = (0.5, 0.5, 0.5)", "distance_to_the_next_valence_band_eV": 0.14}, "structure": {"cell": {"a": 5.204, "b": 8.257, "c": 12.538, "alpha": 87.94, "beta": 90.51, "gamma": 87.08}, "sites": [["C", "2i", 0.0169, 0.4192, 0.0223], ["C", "2i", 0.0292, 0.8042, 0.8795], ["C", "2i", 0.1826, 0.1725, 0.0584], ["C", "2i", 0.2419, 0.1294, 0.5817], ["C", "2i", 0.3329, 0.6706, 0.6199], ["C", "2i", 0.3306, 0.6795, 0.4216], ["C", "2i", 0.3531, 0.1737, 0.6758], ["C", "2i", 0.3449, 0.179, 0.4837], ["C", "2i", 0.4399, 0.7239, 0.5179], ["C", "2i", 0.4318, 0.7309, 0.3257], ["H", "2i", 0.084, 0.528, 0.6808], ["H", "2i", 0.076, 0.0554, 0.5826], ["H", "2i", 0.1137, 0.8815, 0.8202], ["H", "2i", 0.165, 0.6059, 0.4242], ["H", "2i", 0.2813, 0.5951, 0.865], ["H", "2i", 0.3113, 0.0672, 0.0529], ["H", "2i", 0.2717, 0.1359, 0.7514], ["H", "2i", 0.3456, 0.3358, 0.9408], ["H", "2i", 0.3397, 0.175, 0.3343], ["O", "2i", 0.0598, 0.5935, 0.2302], ["O", "2i", 0.1457, 0.5702, 0.6112], ["O", "2i", 0.2354, 0.132, 0.3938], ["O", "2i", 0.231, 0.8348, 0.1445], ["O", "2i", 0.4128, 0.7156, 0.7067], ["O", "2i", 0.4785, 0.5793, 0.147], ["N", "2i", 0.1299, 0.6511, 0.9037], ["N", "2i", 0.2071, 0.3119, -0.0012], ["S", "2i", 0.2874, 0.6825, 0.2041]], "relaxed_in": "r²SCAN+rVV10", "starting_structure": "a measured one from the Crystallography Open Database"}, "ground_state": {"method": "r²SCAN+rVV10", "program": "dft", "energy_above_hull_meV_per_atom": 194, "magnetic_order": "none"}, "notes_on_the_results": {"notes": ["Electrons, whose edge lies at the zone-boundary point k = (0.5, 0.5, 0.5): 2.63 mₑ at 19° from [110], 3.39 at 7° from [1−10] and 4200 normal to the ab plane, with a harmonic mean of 4.44. Their density-of-states mass, with all bands and valleys, is 4.27 mₑ. At the edge's own wavevector, the next band lies 0.59 eV higher. Among the states within 0.1 eV of the edge, that vertical distance falls to about 0.39 eV.", "Holes, whose edge lies at the zone-boundary point k = (0.5, 0.5, 0.5): 4.54 mₑ at 3° from a, 6.54 at 4° from the normal to the ac plane and 190 normal to the ab plane, with a harmonic mean of 7.92. Their density-of-states mass, with all bands and valleys, is 5.43 mₑ. At the edge's own wavevector, the next band lies 0.28 eV lower. Among the states within 0.1 eV of the edge, that vertical distance falls to about 0.14 eV.", "The remaining notes are on the crystal's structure and ground state.", "Its volume ends 6% smaller than in the measured structure from which it began. The calculation leaves out thermal and zero-point expansion."], "on_the_method": {"known_error": "We have no test on crystals of molecules or on bands as narrow as its electrons' and holes', whose masses depend strongly on the functional, and whose real carriers often hop as small polarons."}}, "run_times": {"this_property": ["r²SCAN+rVV10 single point with band energies, 4 runs (56 atoms, 20 k-points): from 35 s (bands at 58 k-points) to 1.9 min (bands at 266 k-points) on 16 vCPUs, summing to 4.3 min.", "BoltzTraP2, band interpolation and Boltzmann transport (56 atoms, 5 bands, 300 irreducible k-points): 2 s on 4 vCPUs (AMD EPYC).", "Together these used 69 vCPU-minutes."]}}